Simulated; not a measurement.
{"formula": "Mg3Ru2", "space_group": "P4_132", "property": "relaxed structure and formation energy", "method": {"name": "r²SCAN", "program": "dft", "known_error": "On alloys and other crystals with few anions or none in our tests, it missed measured formation enthalpies by 0.05 eV per atom and volumes by 1.5% on average."}, "notes": ["A learned potential took the relaxation's first steps, and DFT finished it. No distortion of lower symmetry was looked for, except any that an order of spins or orbitals brings, so the crystal may be unstable against one.", "The hull is built from a list of measured and predicted phases of these elements, in the same method. Most of those were relaxed by a learned potential and then loosely by DFT, which in a few left the potential's cell as it was.", "In our tests the cohesive energies of 22 transition metals missed by 0.4 eV per atom on average, and a compound carries its elements' errors in proportion.", "The states at the Fermi level are averaged over about 0.1 eV.", "The formation energy is relative to hcp Mg and hcp Ru.", "Our list of phases has no other structure of this formula, so none was compared."], "structure": {"cell": {"a": 6.911}, "sites": [["Mg", "12d", 0.125, 0.2059, 0.4559], ["Ru", "8c", 0.0754, 0.0754, 0.0754]], "relaxed_in": "r²SCAN", "before_relaxation": {"source": "a measured one from the Crystallography Open Database", "space_group": "P4_132", "cell": {"a": 6.935}, "sites": [["Mg", "12d", 0.125, 0.2051, 0.4551], ["Ru", "8c", 0.0738, 0.0738, 0.0738]]}}, "values": {"formation_energy_eV_per_atom": -0.138, "energy_above_hull_meV_per_atom": 0, "cohesive_energy_eV_per_atom": 3.68, "band_gap_eV": 0.0, "states_at_fermi_level_per_eV_per_atom": 0.36, "unenhanced_sommerfeld_coefficient_mJ_per_K2_per_mol_of_atoms": 0.86, "density_g_per_cm3": 5.53, "volume_Å3_per_atom": 16.51, "magnetic_order": "none", "dimensions_of_bonding": 3, "is_polar": false, "nearest_neighbours_Å": {"Ru–Ru": 2.54, "Mg–Ru": 2.8}, "neighbours": {"Mg": "6 Ru (2 at 2.80, 2 at 2.91 and 2 at 2.96 Å) and 6 Mg (2 at 2.86 and 4 at 2.92 Å)", "Ru": "3 Ru at 2.54 Å and 9 Mg (3 at 2.80, 3 at 2.91 and 3 at 2.96 Å) [icosahedron]"}, "lowest_mixture_of_other_formulas": [{"formula": "Mg5Ru", "space_group": "C2/m", "share_of_atoms": 0.72, "formation_energy_eV_per_atom": -0.003, "structure_is_from": "Alexandria"}, {"formula": "Ru", "share_of_atoms": 0.28}], "energy_above_that_mixture_meV_per_atom": -136}, "measured": ["Measured at an unlisted temperature: a = 6.935 Å (Pöttgen et al., Inorganic Chemistry, 2008; COD 4305398). The relaxed volume is 1.0% smaller. In the measured cell, the relaxed fractional coordinates put every atom within 0.02 Å of its measured place.", "Measured: volume 16.68 Å³/atom (293 K, diffraction).", "Measured: volume 16.63 Å³/atom (diffraction)."], "notes_on_the_results": {"notes": ["The relaxed crystal is itself among the listed phases, one from the Materials Project, and the Materials Project or the COD lists a sample in its space group.", "No lower state came from starting with parallel spins."]}, "run_times": {"relaxation_and_ground_state": ["r²SCAN single point, 5 runs (20 atoms): from 27 s (5×5×5 k-mesh, light settings) to 2.3 min (5×5×5 k-mesh, spin-polarised, light settings) on 4 vCPUs, summing to 5.9 min.", "r²SCAN relaxation (20 atoms, 128 k-points, 4 steps): 61 s on 16 vCPUs (AMD EPYC).", "r²SCAN single point with band energies (20 atoms, 128 k-points, bands at 48 k-points): 44 s on 16 vCPUs (AMD EPYC).", "Together these used 52 vCPU-minutes."]}}